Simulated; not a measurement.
{"formula": "Ca2Au3Ga5", "space_group": "Cmc2_1", "property": "orbital make-up of the electronic states", "method": {"name": "r²SCAN, with Löwdin's projections of the states", "program": "our DFT code", "known_error": "In our tests on 61 crystals, our DFT code and VASP agreed within 0.05 eV on a centre and 1 point on a share nine times in ten, but another choice of orbitals often changes a share by 10 to 60% of itself, and typically moves a centre by 0.1 eV, or by 0.3 for an early metal's d and 0.7 for a metal's p."}, "notes": ["Our DFT code projects the states on free atoms' orbitals, made orthogonal by Löwdin's method, and our own script averages over energy, so counts and shares are approximate.", "A shell's centre is the mean energy of the middle 80% of its filled states, over all its element's atoms, and its marks are the means around their 10% and 90% points. Its count includes its share of the bonds, so a formally empty shell has one too.", "Energies are from the Fermi level, and states are counted down to −12 eV, or −17 for Ga 4s and Ga 4p. A shell may have gaps between its marks, so its centre is a mean and needn't be a level. Weight in a distant band can pull a mark far out, and the centre too.", "Densities of states are of both spins, and are converged to about 5%, except beside narrow peaks and in dips. Those at the Fermi level are averaged over about 0.1 eV, so beside a steep edge they take in its tail.", "The rest of the states lies in shells that aren't named, such as most elements' outer s, or in no orbital, as between the atoms. Most metals' empty p shells aren't projected on, so their neighbours' counts and shares take in part of that weight.", "The empty d shell of Ca is projected on for the shares, and not for the counts.", "The d shell of Ca is wide enough to take in part of the neighbours' states, so its weight at the Fermi level can be too high.", "These states are calculated without spin–orbit coupling, which would split Au 5d."], "structure": {"cell": {"a": 4.453, "b": 25.118, "c": 6.909}, "sites": [["Ca", "4a", 0, 0.0145, 0], ["Ca", "4a", 0, 0.3245, 0.0194], ["Au", "4a", 0, 0.1064, 0.7255], ["Au", "4a", 0, 0.2764, 0.5271], ["Au", "4a", 0, 0.4464, 0.79], ["Ga", "4a", 0, 0.1057, 0.325], ["Ga", "4a", 0, 0.2068, 0.2263], ["Ga", "4a", 0, 0.2066, 0.8231], ["Ga", "4a", 0, 0.3805, 0.4846], ["Ga", "4a", 0, 0.4494, 0.1833]], "relaxed_in": "r²SCAN", "starting_structure": "a calculated one from the Alexandria database"}, "values": {"filled_shells": {"Au 5d": {"electrons_per_atom": 9.6, "centre_eV": -5.25, "lower_mark_eV": -6.4, "upper_mark_eV": -4.0}, "Ga 4s": {"electrons_per_atom": 1.3, "centre_eV": -6.25, "lower_mark_eV": -9.2, "upper_mark_eV": -1.6}, "Ga 4p": {"electrons_per_atom": 2.4, "centre_eV": -3.19, "lower_mark_eV": -7.4, "upper_mark_eV": -0.5}}, "states_at_the_fermi_level_per_eV_per_atom": 0.34, "mean_states_per_eV_per_atom_in_ranges_from_the_fermi_level": {"−1.5 to 0 eV": 0.41, "−0.3 to 0 eV": 0.4, "0 to 0.3 eV": 0.31, "0 to 1.5 eV": 0.26}, "shares_at_the_fermi_level_percent": {"Ga 4p": 57, "Ca 3d": 19, "Ga 4s": 9, "Au 5d": 7, "the rest": 9}, "states_at_the_fermi_level_per_eV_per_atom_of_its_element": {"Ca 3d": 0.32, "Au 5d": 0.08, "Ga 4s": 0.059, "Ga 4p": 0.39}}, "ground_state": {"method": "r²SCAN", "program": "our DFT code", "energy_above_hull_meV_per_atom": 19, "magnetic_order": "none"}, "notes_on_the_results": {"notes": ["Within 1.5 eV of the Fermi level the density of states, per eV and atom and averaged over about 0.1 eV, is highest (0.47) at −0.90 eV. Within 1.5 eV of the Fermi level it is lowest (0.21) at +1.00 eV.", "The remaining notes are on the crystal's structure and ground state.", "The crystal lies 19 meV per atom above another structure of this formula, one from Alexandria in space group Ibam."]}, "run_times": {"this_property": ["Our DFT code, r²SCAN single point with density of states, 2 runs (20 atoms, 320 k-points, 2,250-point k-mesh for the density of states): 6.2 to 9.5 min each on 16 vCPUs (Intel Xeon).", "Of these, the runs added for the analysis of the shells (methods run: r²SCAN) used 2.5 vCPU-hours.", "Of these, the runs added for the analysis of the Fermi level (methods run: r²SCAN) used 99 vCPU-minutes.", "A calculation may also rest on runs that weren't added for it."]}}